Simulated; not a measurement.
{"formula": "Rh2InSi", "space_group": "Pmmn", "property": "optical response and colour of a metal", "method": {"name": "r²SCAN", "program": "dft", "known_error": "In our tests on 21 metals, its reflectance near 633 nm missed the measured one by 4 percentage points in the median, but by 19 to 28 in copper, TiN and AuAl₂, and in an earlier test by 38 in VN."}, "notes": ["The spectrum is that of independent particles, without local fields or spin–orbit coupling. The free electrons' damping isn't calculated, but taken as 0.1 eV. The transitions between bands are smeared by 0.1 eV, and their lifetimes, which would smooth peaks and dips, are left out.", "A reflectance is a flat surface's at normal incidence, and the colour is that of its mirror reflection in daylight. They and ε are means over polarisations. The film is free-standing and has that mean ε, and the sunlight is AM1.5G. The sphere is far smaller than the wavelength, and a value for a range is a mean over photon energy.", "The lowest plasmon is taken as the first energy at which ε₁ rises through zero with an ε₂ under 2, or under 5 if that zero is sharp. The strongest peak of energy loss can lie far higher. Over 8 eV ε₁ often grazes zero, so the plasmon can be many eV wide, and another zero could have counted. Its energy hasn't been tested against measurement."], "structure": {"origin_choice": 2, "cell": {"a": 3.516, "b": 5.739, "c": 6.514}, "sites": [["Rh", "4e", 0.25, 0.5008, 0.1885], ["In", "2a", 0.25, 0.25, 0.5555], ["Si", "2b", 0.25, 0.75, 0.8934]], "relaxed_in": "r²SCAN", "starting_structure": "a calculated one from the Alexandria database"}, "values": {"unscreened_plasma_energy_of_free_electrons_eV": 4.7, "least_unscreened_plasma_energy_over_polarisations_eV": 3.59, "polarisation_of_plasmon_and_onset": "along a", "lowest_plasmon_eV": 17.76, "interband_onset_eV": null, "reflectance_percent": {"450 nm": 44, "550 nm": 50, "633 nm": 51, "650 nm": 51}, "permittivity_at_633_nm": {"ε1": -1.1, "ε2": 14}, "interband_ε2": {"0.5 eV": 47, "0.75 eV": 47, "1 eV": 30, "1.25 eV": 23, "1.5 eV": 17, "2 eV": 14, "3 eV": 9.8, "5 eV": 9.2}, "plasmonic_quality_−ε1/ε2_at_633_nm": 0.07, "colour_CIELAB": {"L*": 76, "a*": -1, "b*": 6, "C*": 6}, "sunlight_absorbed_by_an_opaque_piece_percent": 43, "daylight_through_a_10_nm_film_percent": 33, "width_of_hyperbolic_range_eV": 0.0, "absorption_of_a_small_sphere_in_water_um2_per_um3": {"400 to 700 nm": 18, "700 to 1350 nm": 6.1}, "mean_interband_ε2_from_800_to_2500_nm": 32}, "ground_state": {"method": "r²SCAN", "program": "dft", "energy_above_hull_meV_per_atom": 17, "magnetic_order": "none"}, "notes_on_the_results": {"notes": ["The free electrons' plasma energy is 4.70 eV (5.4 along a, 3.6 along b and 5.0 along c). The plasmon is given for light polarised along a, where the crystal conducts best. That polarisation's ε₁ first rises through zero at 3.57 eV, but with an ε₂ of 6.2 that is too damped to count as a plasmon. The lowest zero that is sharp, or has little loss, is the plasmon at 17.76 eV.", "For light polarised along a, the ε₂ of the transitions between bands is already over 1 at 0.3 eV, the lowest energy that is looked at, so no onset is given. A clear window, in which it stays under 1 just above the plasmon, is looked for only where the plasmon lies under 5 eV.", "At 633 nm, by axis, ε is −3.9 + 19i along a, 6.8 + 11i along b and −6.1 + 14i along c. Depending on the polarisation, it reflects 57% along a, 37% along b and 58% along c, a contrast of 21 points.", "The absorption of a small sphere of it in water has no strong, clear peak between 0.5 and 5 eV, but rises to 48 μm² per μm³ by 5 eV. The sphere's plasmon needs ε₁ near −3.5 and a small ε₂.", "From 0.96 eV to 3.57 eV, ε₁ is negative for one polarisation and positive for another, and that is the widest of several such stretches. But to count as hyperbolic it has to be larger in size than ε₂ in both, and no such range is 0.05 eV wide. Within that stretch it comes nearest at 1.74 eV, where ε is −6.4 + 17i along a, 5.6 + 11i along b and −8.2 + 17i along c."]}, "run_times": {"this_property": ["r²SCAN single point with independent-particle optics (8 atoms, 450 k-points, 60 empty bands, k·p interpolation between the k-points): 34 min on 4 vCPUs (Intel Xeon 6975P-C)."]}}